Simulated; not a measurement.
{"material": "amorphous SiO₂/largely crystalline HfO₂ with an oxide layer of Sn, at 10.9×10¹⁴ cations/cm²", "family": "thinner and thicker dipole layers between amorphous silica and largely crystalline hafnia", "design": {"dopant": "Sn", "codopant": null, "share": 50, "cations": 12}, "added_cations_1e14_per_cm2": {"Sn": 10.88}, "method": "Learned potentials made this structure. NEP89 quenched the two films, and PET-MAD relaxed them, and then, with every mass set to 25 u, melted the middle of the stack at 5000 K, held it at 3200 K for 4.5 ps, cooled it to 1400 K in 9 ps and then to 100 K, and relaxed it. r²SCAN at 500 eV (PAW, Γ point, dipole correction) then relaxed it for up to 12 steps, towards 0.12 eV/Å. Atoms tagged 0 stayed where the potentials put them, and those tagged 2 moved as one body. The undoped stacks' and crystalline oxides' values were calculated beforehand in the DFT code, with the same PAW files. A threshold shift is the vacuum step of a blank, which is the same stack with a layer of HfO₂, less this stack's. The blank's layer has as many cations as this one. What HSE06 adds to the blank is taken from a blank with eight. No cell was tested for whether bonds still join the silica to the hafnia.", "check_against_measurements": "At this dose the method failed its check. With La, Al and Y, mean shifts from the blank were 0.37 V off, where predicting no shift gives 0.29, though the three came out in the measured order. From the stack with no layer, which wasn't the check's zero, they were 0.20 V off. The measured values were interpolated or scaled from other doses, and the other elements and quantities are unchecked at this one. No measured shift was compared for Sn.", "limits": "There is no silicon channel, gate metal or fixed charge, and the layer was put at the interface by hand. The potentials have no explicit long-range electrostatics. PET-MAD's energies favour large dipoles more than r²SCAN's do, so it probably exaggerates differences between layers. The slab's free faces can set its gap. The melt's height is fixed by an assumed volume for each oxide, which the added thickness mostly repeats.", "note": "This is one small glass. Its step scatters from glass to glass by 0.6 to 1.2 V, depending on the layer, so only the mean of many is a prediction. A state's shares are as the DFT code divides it among the atoms, and another division would give other shares.", "zero_of_the_shifts": "The blank only adds HfO₂ to HfO₂, which should shift nothing, yet its vacuum step lies 0.41 ± 0.05 V from that of the stack with no layer, for an unknown cause. So the zero of these shifts is unsure by about that much, and those from the blank were mostly more negative than the measured ones.", "threshold_shift_of_all_cells_V": {"mean": 0.073, "standard_error": 0.07, "cells": 122, "mean_from_the_stack_with_no_layer": 0.473}, "r2SCAN": {"vacuum_step_hafnia_less_silica_eV": -1.548, "slab_gap_eV": 2.713, "highest_filled_state_shares": {"O": 0.97, "Si": 0.0, "Hf": 0.01, "Sn": 0.02}, "lowest_empty_state_shares": {"O": 0.59, "Si": 0.02, "Hf": 0.05, "Sn": 0.34}, "threshold_shift_V": -0.2, "largest_force_left_eV_per_angstrom": 0.064, "dopants": {"Sn": {"effective_coordination_number": 5.28, "oxygen_bond_angstrom": 2.049, "share_of_its_oxygens_on_Si": 0.16, "share_of_its_oxygens_on_Hf": 0.73}}, "Si_O_Si_bridges": 43, "oxygens_on_one_Si": 10, "O_O_bonds": 0}, "structure_from_the_learned_potentials": {"cell_angstrom": [10.5, 10.5, 31.0], "elements": "O Si O O O Si Si Si Si O O Si O O O O Si O O O O O O Si O Si O O O O O Si O O O O Si O O Si O O Si O Si Si O O O Si Si Si Si O Si Si O Si O O O Si Si O O O O O O O O O O Hf O O O Hf Hf Hf O O O Hf O O O O Hf Hf Hf Hf O Hf Hf O O O O O Hf Hf O O O Hf Hf Hf O O O O O O O Hf O O O O O O O Hf O O Hf Hf Hf O O Hf O O O O Hf O O O O O O Hf Sn O O O O O Sn O O Sn Sn O O O O Sn O O O O O O Sn Sn O Sn O Sn O O Sn O O Sn Sn O", "tags": "100111011111110000011000110101110111101010111000010100011101000001110001222211122121211111112122112221212221222211121112211212122111221122112212111111111111111111111111111111111111", "positions_angstrom": [[4.83, 0.563, 17.229], [4.524, 10.298, 6.033], [1.972, 4.996, 6.579], [3.426, 0.002, 10.114], [2.256, 8.097, 13.013], [0.768, 4.004, 12.424], [3.104, 3.962, 7.15], [8.791, 8.347, 13.724], [8.134, 8.265, 16.708], [0.875, 8.374, 10.677], [7.406, 9.131, 13.389], [1.069, 8.909, 12.216], [3.617, 1.81, 12.031], [9.17, 1.099, 12.39], [4.598, 0.019, 7.671], [3.506, 0.895, 5.37], [0.924, 6.164, 7.045], [7.426, 4.479, 6.426], [9.435, 8.549, 8.743], [2.219, 3.973, 11.706], [8.972, 8.102, 18.059], [1.912, 10.171, 6.975], [0.801, 6.593, 8.614], [9.848, 1.529, 6.378], [6.576, 2.993, 16.349], [8.185, 6.502, 11.514], [3.828, 8.836, 5.809], [3.196, 9.58, 15.685], [4.62, 3.964, 6.482], [4.652, 3.887, 10.745], [5.023, 6.309, 9.568], [10.429, 7.572, 9.61], [3.237, 8.404, 8.328], [4.436, 3.977, 13.287], [6.974, 7.434, 11.024], [4.744, 7.769, 14.262], [3.243, 0.308, 11.696], [7.57, 10.186, 7.627], [2.968, 2.942, 15.523], [2.565, 8.672, 6.853], [10.186, 3.981, 11.19], [9.697, 3.078, 6.784], [3.718, 3.433, 11.966], [4.4, 7.484, 11.705], [5.466, 7.529, 10.498], [2.15, 1.126, 6.253], [9.974, 0.565, 7.691], [9.91, 5.659, 6.661], [6.497, 2.114, 7.014], [4.747, 4.743, 9.405], [7.138, 0.727, 6.443], [8.134, 1.131, 11.154], [8.919, 4.444, 7.132], [8.658, 4.427, 8.751], [4.135, 9.626, 8.956], [8.757, 4.01, 10.346], [5.397, 8.912, 9.666], [3.872, 8.245, 13.018], [6.092, 4.233, 8.629], [1.72, 10.415, 12.098], [2.488, 2.455, 7.149], [8.942, 10.105, 8.509], [6.124, 3.7, 7.085], [1.508, 7.546, 6.371], [8.492, 1.073, 5.598], [8.142, 2.534, 10.369], [8.628, 0.068, 10.03], [9.468, 6.691, 10.547], [3.309, 4.565, 8.615], [6.03, 0.002, 5.497], [0.724, 1.404, 5.52], [0.769, 5.181, 13.557], [3.534, 2.742, 23.812], [5.284, 3.858, 24.093], [0.037, 5.268, 23.611], [5.277, 5.229, 25.562], [3.522, 1.937, 20.019], [10.486, 0.21, 21.425], [7.076, 0.181, 21.52], [7.037, 1.275, 25.203], [7.034, 0.018, 23.621], [0.265, 1.471, 19.576], [1.783, 10.479, 25.575], [8.633, 2.65, 19.458], [7.031, 7.992, 23.804], [5.252, 9.393, 21.986], [8.717, 1.357, 21.125], [0.612, 3.244, 17.276], [0.764, 4.195, 15.329], [1.719, 2.83, 20.334], [10.417, 5.378, 21.516], [3.465, 5.501, 21.504], [3.522, 5.269, 23.612], [7.058, 5.43, 21.487], [8.787, 3.857, 24.096], [8.78, 5.232, 25.563], [1.724, 4.045, 21.995], [8.834, 4.196, 22.079], [8.789, 10.479, 25.573], [5.284, 10.48, 25.576], [5.281, 9.11, 24.103], [3.621, 0.318, 21.417], [3.531, 0.018, 23.619], [8.827, 1.406, 17.762], [0.036, 2.742, 23.814], [3.527, 6.52, 25.197], [1.784, 3.859, 24.1], [4.964, 3.603, 15.124], [0.036, 0.02, 23.615], [0.03, 7.994, 23.807], [5.288, 2.422, 25.622], [1.776, 7.672, 25.626], [7.03, 9.35, 20.018], [1.998, 9.358, 21.738], [7.127, 9.529, 16.786], [3.535, 1.273, 25.203], [5.243, 6.598, 21.82], [8.802, 6.649, 21.552], [10.436, 9.192, 20.154], [1.787, 2.422, 25.63], [5.282, 7.67, 25.625], [7.73, 0.985, 14.927], [5.465, 1.392, 21.484], [7.029, 6.522, 25.192], [0.032, 6.559, 19.644], [7.027, 5.268, 23.607], [6.826, 1.024, 17.034], [8.782, 9.11, 24.099], [0.036, 1.271, 25.203], [10.408, 3.978, 19.933], [4.089, 9.59, 19.718], [8.68, 8.06, 20.045], [7.038, 2.743, 23.809], [8.777, 7.672, 25.624], [5.044, 4.38, 18.65], [5.044, 4.096, 21.784], [1.78, 9.11, 24.1], [3.53, 7.993, 23.813], [1.891, 8.442, 18.324], [3.615, 6.916, 19.882], [1.781, 5.23, 25.573], [8.785, 2.423, 25.63], [8.764, 9.418, 21.994], [0.03, 6.524, 25.196], [0.332, 1.264, 17.467], [7.167, 3.806, 20.312], [10.17, 8.933, 13.036], [4.21, 5.224, 16.143], [8.566, 6.871, 13.045], [6.73, 1.715, 19.02], [5.436, 6.759, 15.766], [9.293, 3.412, 15.089], [6.914, 6.816, 19.907], [5.334, 2.925, 20.007], [7.988, 4.583, 16.173], [2.244, 0.743, 17.605], [8.596, 4.337, 18.104], [9.018, 8.325, 15.325], [5.04, 1.413, 14.62], [9.558, 1.6, 14.234], [0.337, 0.816, 15.518], [7.79, 4.957, 11.261], [4.505, 7.503, 17.451], [1.669, 6.616, 21.685], [4.247, 9.875, 12.702], [6.629, 0.899, 11.744], [0.016, 5.168, 18.134], [1.631, 7.99, 20.194], [9.896, 5.519, 16.183], [3.559, 5.596, 18.124], [0.661, 2.752, 13.527], [6.363, 0.294, 13.589], [6.477, 5.12, 14.909], [2.675, 4.574, 19.77], [3.505, 9.379, 17.701], [1.773, 5.541, 17.2], [1.733, 1.335, 21.721], [5.351, 8.051, 20.375], [3.302, 1.02, 15.815], [7.255, 6.853, 16.58]]}, "structure_after_r2SCAN": {"cell_angstrom": [10.5, 10.5, 31.0], "elements": "O Si O O O Si Si Si Si O O Si O O O O Si O O O O O O Si O Si O O O O O Si O O O O Si O O Si O O Si O Si Si O O O Si Si Si Si O Si Si O Si O O O Si Si O O O O O O O O O O Hf O O O Hf Hf Hf O O O Hf O O O O Hf Hf Hf Hf O Hf Hf O O O O O Hf Hf O O O Hf Hf Hf O O O O O O O Hf O O O O O O O Hf O O Hf Hf Hf O O Hf O O O O Hf O O O O O O Hf Sn O O O O O Sn O O Sn Sn O O O O Sn O O O O O O Sn Sn O Sn O Sn O O Sn O O Sn Sn O", "tags": "100111011111110000011000110101110111101010111000010100011101000001110001222211122121211111112122112221212221222211121112211212122111221122112212111111111111111111111111111111111111", "positions_angstrom": [[4.354, 0.547, 17.096], [4.524, 10.298, 6.033], [1.972, 4.996, 6.579], [3.336, 0.033, 10.026], [2.212, 8.128, 12.891], [0.693, 3.988, 12.305], [3.104, 3.962, 7.15], [8.674, 8.419, 13.563], [7.791, 8.424, 16.422], [0.875, 8.418, 10.604], [7.326, 9.213, 13.134], [1.006, 8.952, 12.135], [3.552, 1.841, 11.941], [9.086, 1.128, 12.227], [4.598, 0.019, 7.671], [3.506, 0.895, 5.37], [0.924, 6.164, 7.045], [7.426, 4.479, 6.426], [9.435, 8.549, 8.743], [2.141, 3.974, 11.584], [8.523, 8.466, 17.828], [1.912, 10.171, 6.975], [0.801, 6.593, 8.614], [9.848, 1.529, 6.378], [6.31, 3.066, 16.117], [8.178, 6.483, 11.458], [3.828, 8.836, 5.809], [2.726, 9.638, 15.417], [4.62, 3.964, 6.482], [4.649, 3.947, 10.746], [4.988, 6.342, 9.515], [10.424, 7.569, 9.591], [3.237, 8.404, 8.328], [4.257, 3.956, 13.257], [7.002, 7.403, 10.884], [4.687, 8.082, 14.232], [3.139, 0.361, 11.586], [7.57, 10.186, 7.627], [2.665, 2.999, 15.445], [2.565, 8.672, 6.853], [10.126, 3.89, 11.084], [9.697, 3.078, 6.784], [3.635, 3.459, 11.881], [4.453, 7.461, 11.723], [5.47, 7.526, 10.47], [2.15, 1.126, 6.253], [9.974, 0.565, 7.691], [9.91, 5.659, 6.661], [6.497, 2.114, 7.014], [4.747, 4.767, 9.382], [7.138, 0.727, 6.443], [7.99, 1.135, 11.053], [8.919, 4.444, 7.132], [8.658, 4.427, 8.751], [4.135, 9.626, 8.956], [8.686, 3.966, 10.305], [5.373, 8.951, 9.719], [3.815, 8.316, 12.92], [6.092, 4.233, 8.629], [1.636, 10.469, 12.039], [2.488, 2.455, 7.149], [8.942, 10.105, 8.509], [6.124, 3.7, 7.085], [1.508, 7.546, 6.371], [8.492, 1.073, 5.598], [7.998, 2.528, 10.254], [8.546, 0.044, 10.002], [9.503, 6.67, 10.555], [3.309, 4.565, 8.615], [6.03, 0.002, 5.497], [0.724, 1.404, 5.52], [0.654, 5.229, 13.368], [2.986, 2.721, 23.435], [4.736, 3.838, 23.717], [-0.51, 5.248, 23.235], [4.73, 5.209, 25.186], [3.0, 1.927, 19.68], [9.962, 0.228, 21.082], [6.521, 0.205, 21.146], [6.489, 1.255, 24.826], [6.487, -0.002, 23.244], [-0.265, 1.458, 19.279], [1.235, 10.459, 25.198], [8.1, 2.661, 19.138], [6.484, 7.972, 23.427], [4.718, 9.376, 21.628], [8.181, 1.362, 20.802], [0.212, 3.213, 17.046], [0.527, 4.323, 15.144], [1.215, 2.82, 19.971], [9.885, 5.38, 21.168], [2.934, 5.492, 21.16], [2.975, 5.249, 23.235], [6.542, 5.439, 21.116], [8.24, 3.837, 23.72], [8.233, 5.211, 25.187], [1.214, 4.04, 21.626], [8.289, 4.177, 21.684], [8.242, 10.459, 25.196], [4.737, 10.46, 25.2], [4.734, 9.09, 23.727], [3.076, 0.312, 21.084], [2.984, -0.003, 23.243], [8.335, 1.4, 17.472], [-0.511, 2.722, 23.437], [2.98, 6.5, 24.82], [1.237, 3.839, 23.723], [4.63, 3.696, 15.125], [-0.512, -0.001, 23.239], [-0.517, 7.973, 23.43], [4.74, 2.402, 25.246], [1.229, 7.652, 25.25], [6.444, 9.362, 19.65], [1.463, 9.345, 21.414], [6.656, 9.575, 16.277], [2.988, 1.252, 24.826], [4.727, 6.591, 21.464], [8.279, 6.645, 21.203], [9.956, 9.19, 19.855], [1.239, 2.401, 25.253], [4.735, 7.649, 25.248], [7.479, 1.107, 14.687], [4.918, 1.388, 21.134], [6.482, 6.502, 24.816], [-0.484, 6.567, 19.29], [6.479, 5.248, 23.231], [6.344, 1.051, 16.661], [8.235, 9.09, 23.723], [-0.511, 1.25, 24.827], [9.922, 3.972, 19.624], [3.479, 9.548, 19.436], [8.137, 8.125, 19.756], [6.491, 2.723, 23.432], [8.23, 7.652, 25.247], [4.452, 4.164, 18.068], [4.482, 4.076, 21.365], [1.233, 9.09, 23.723], [2.982, 7.972, 23.436], [1.418, 8.297, 17.951], [3.13, 6.868, 19.542], [1.233, 5.21, 25.197], [8.238, 2.402, 25.253], [8.195, 9.396, 21.591], [-0.517, 6.504, 24.82], [-0.151, 1.234, 17.217], [6.597, 3.848, 19.897], [10.095, 8.943, 12.916], [3.785, 5.446, 15.824], [8.466, 6.894, 12.997], [6.239, 1.698, 18.703], [5.176, 6.884, 15.66], [9.026, 3.542, 14.771], [6.407, 6.826, 19.544], [4.8, 2.896, 19.612], [7.7, 4.64, 15.868], [1.76, 0.701, 17.403], [8.188, 4.352, 17.804], [8.828, 8.46, 15.168], [4.866, 1.343, 14.682], [9.316, 1.703, 14.041], [-0.027, 0.771, 15.306], [7.779, 4.932, 11.258], [4.17, 7.586, 17.302], [1.14, 6.615, 21.325], [4.175, 9.932, 12.553], [6.482, 0.958, 11.641], [-0.393, 5.13, 17.866], [1.11, 7.992, 19.848], [9.542, 5.598, 15.945], [3.107, 5.62, 17.802], [0.546, 2.788, 13.449], [6.139, 0.271, 13.444], [6.122, 5.231, 14.785], [2.17, 4.581, 19.395], [2.987, 9.372, 17.422], [1.354, 5.492, 16.856], [1.205, 1.334, 21.376], [4.825, 8.045, 20.01], [2.922, 1.062, 15.669], [7.011, 6.965, 16.379]]}, "run_times": ["melt and quench of 2 cells with the learned potential PET-MAD, 64 runs (180 atoms): 2,368 to 6,278 s each on 4 vCPUs (AMD EPYC, Intel Xeon).", "r²SCAN relaxation, 126 runs (180 atoms): 95 to 953 s each on 16 vCPUs (AMD EPYC, Intel Xeon).", "HSE06 single point, 4 runs (180 atoms): 495 to 912 s each on 16 vCPUs (AMD EPYC, Intel Xeon)."]}